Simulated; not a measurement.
{"formula": "Ti3NbMn4", "space_group": "Pmmm", "property": "relaxed structure and formation energy", "method": {"name": "r²SCAN", "program": "dft", "known_error": "On magnetic metals in our tests, it missed measured formation enthalpies by 0.08 eV per atom and volumes by 2% on average. Its competing phases and elements may have used any of our builds. Put on one zero, their energies agreed within 0.13 meV per atom in nine of ten, but about one magnetic run in fifty ended in another state."}, "notes": ["A learned potential took the relaxation's first steps, and DFT finished it. No distortion of lower symmetry was looked for, except any that an order of spins or orbitals brings, so the crystal may be unstable against one.", "In our tests the cohesive energies of 22 transition metals missed by 0.4 eV per atom on average, and a compound carries its elements' errors in proportion.", "The states at the Fermi level are averaged over about 0.1 eV.", "A label such as Ti1 counts that element's sites, in the structure's order.", "The formation energy is relative to ω-Ti (lower in r²SCAN than its usual form), bcc Nb and antiferromagnetic δ-Mn (lower in r²SCAN than its usual form).", "Our list of phases has no other structure of this formula, so none was compared.", "r²SCAN can give a metal moments that are too large, or that the real one lacks, and can choose the wrong order."], "values": {"formation_energy_eV_per_atom": -0.086, "energy_above_hull_meV_per_atom": 26, "cohesive_energy_eV_per_atom": 4.26, "band_gap_eV": 0.0, "states_at_fermi_level_per_eV_per_atom": 0.7, "unenhanced_sommerfeld_coefficient_mJ_per_K2_per_mol_of_atoms": 1.66, "density_g_per_cm3": 6.9, "volume_Å3_per_atom": 13.72, "magnetic_order": "ferrimagnetic", "kind_of_order_is_decided_in_this_method": true, "net_moment_μB_per_formula_unit": 2.42, "dimensions_of_bonding": 3, "is_polar": false, "nearest_neighbours_Å": {"Ti–Mn": 2.59, "Nb–Mn": 2.61}, "neighbours": {"Ti1": "8 Mn (4 at 2.59 and 4 at 2.61 Å) and 6 Ti at 3.02 Å", "Ti2": "8 Mn (2 at 2.60 and 6 at 2.62 Å), 2 Nb at 3.01 Å and 4 Ti at 3.02 Å", "Nb": "8 Mn (4 at 2.61 and 4 at 2.63 Å), 4 Ti at 3.01 Å and 2 Nb at 3.02 Å", "Mn1": "8 Ti (4 at 2.61 and 4 at 2.62 Å) and 6 Mn (4 at 3.00 and 2 at 3.02 Å)", "Mn2": "4 Ti at 2.60 Å, 4 Nb at 2.61 Å and 6 Mn (2 at 3.02 and 4 at 3.03 Å)", "Mn3": "6 Ti (2 at 2.59 and 4 at 2.62 Å), 2 Nb at 2.63 Å and 6 Mn (2 at 3.00, 2 at 3.02 and 2 at 3.03 Å)"}, "lowest_mixture_of_other_formulas": [{"formula": "TiMn", "space_group": "Pm-3m", "share_of_atoms": 0.5, "formation_energy_eV_per_atom": -0.124, "structure_is_by_analogy": true}, {"formula": "TiMn2", "space_group": "P6_3/mmc", "share_of_atoms": 0.375, "formation_energy_eV_per_atom": -0.134, "structure_is_from": "the Materials Project"}, {"formula": "Nb", "share_of_atoms": 0.125}], "energy_above_that_mixture_meV_per_atom": 26}, "structure": {"cell": {"a": 3.019, "b": 4.271, "c": 8.515}, "sites": [["Ti", "1a", 0, 0, 0], ["Ti", "2r", 0, 0.5, 0.2515], ["Nb", "1c", 0, 0, 0.5], ["Mn", "1f", 0.5, 0.5, 0], ["Mn", "1h", 0.5, 0.5, 0.5], ["Mn", "2s", 0.5, 0, 0.2469]], "relaxed_in": "r²SCAN", "before_relaxation": {"source": "a calculated one from the Alexandria database", "space_group": "Pmmm", "cell": {"a": 3.016, "b": 4.257, "c": 8.463}, "sites": [["Ti", "1a", 0, 0, 0], ["Ti", "2r", 0, 0.5, 0.2446], ["Nb", "1c", 0, 0, 0.5], ["Mn", "1f", 0.5, 0.5, 0], ["Mn", "1h", 0.5, 0.5, 0.5], ["Mn", "2s", 0.5, 0, 0.2471]]}}, "notes_on_the_results": {"notes": ["The hull is built from a list of measured and predicted phases of these elements, in the same method. Most of those were relaxed by a learned potential and then loosely by DFT, which in a few left the potential's cell as it was. Where a further search of such a phase's structure and magnetic order ended lower and lowers the hull, that result counts.", "The relaxed crystal is itself among the listed phases, one from Alexandria."]}, "run_times": {"relaxation_and_ground_state": ["The learned potential PET-OMat, first guess at the structure, which DFT may not use (8 atoms): 9 s on 4 vCPUs (AMD EPYC).", "r²SCAN single point, 6 runs (8 atoms, spin-polarised): from 35 s to 3.4 min (both of those: 252 k-points, light settings) on 4 vCPUs (Intel Xeon), summing to 10 min.", "r²SCAN single point, 11 runs (16 atoms, spin-polarised, light settings): from 17 s to 3.8 min (both of those: 144 k-points) on 16 vCPUs, summing to 10 min.", "r²SCAN relaxation, 8 runs (spin-polarised): from 15 s (8 atoms, 378 k-points, 10 steps) to 1.8 min (16 atoms, 189 k-points, 9 steps) on 16 vCPUs, summing to 9.2 min.", "r²SCAN single point, 7 runs (8 atoms, light settings): from 7 s (288 k-points) to 32 s (288 k-points, spin-polarised) on 4 vCPUs (Intel Xeon), summing to 2.3 min.", "r²SCAN single point, 11 runs (spin-polarised): from 13 s (16 atoms, 144 k-points, light settings) to 72 s (16 atoms, 128 k-points, light settings) on 16 vCPUs, summing to 5.0 min.", "r²SCAN single point with band energies (8 atoms, 800 k-points, bands at 342 k-points, spin-polarised): 26 s on 16 vCPUs (Intel Xeon).", "Together these used 7.4 vCPU-hours."]}}